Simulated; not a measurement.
{"formula": "BaMgBiSb", "space_group": "I4/mmm", "property": "relaxed structure and formation energy", "method": {"name": "r²SCAN+rVV10", "program": "dft"}, "notes": ["A learned potential took the relaxation's first steps, and DFT finished it. No distortion of lower symmetry was looked for, except any that an order of spins or orbitals brings, so the crystal may be unstable against one.", "The hull is built from a list of measured and predicted phases of these elements, in the same method. Most of those were relaxed by a learned potential and then loosely by DFT, which in a few left the potential's cell as it was.", "Without spin–orbit coupling, which lowers free atoms of Tl, Pb, Bi and Po, the cohesive energy is too high.", "Our list of phases has no other structure of this formula, so none was compared."], "caution": "Some of these results are doubtful; see the notes after them.", "values": {"formation_energy_eV_per_atom": -0.908, "energy_above_hull_meV_per_atom": 0, "cohesive_energy_eV_per_atom": 3.25, "band_gap_eV": 0.0, "states_at_fermi_level_per_eV_per_atom": null, "unenhanced_sommerfeld_coefficient_mJ_per_K2_per_mol_of_atoms": null, "density_g_per_cm3": 6.18, "volume_Å3_per_atom": 33.09, "magnetic_order": "none", "formation_energy_with_spin_orbit_eV_per_atom": -0.916, "band_gap_with_spin_orbit_eV": 0.0, "states_at_fermi_level_with_spin_orbit_per_eV_per_atom": null, "dimensions_of_bonding": 3, "is_polar": false, "nearest_neighbours_Å": {"Mg–Sb": 2.89, "Bi–Bi": 3.27, "Ba–Bi": 3.64}, "neighbours": {"Ba": "4 Bi at 3.64 Å, 4 Sb at 3.66 Å and 4 Mg at 4.09 Å", "Mg": "4 Sb at 2.89 Å, 4 Mg at 3.27 Å and 4 Ba at 4.09 Å", "Bi": "4 Bi at 3.27 Å and 4 Ba at 3.64 Å", "Sb": "4 Mg at 2.89 Å and 4 Ba at 3.66 Å"}, "lowest_mixture_of_other_formulas": [{"formula": "BaMg2Sb2", "space_group": "P-3m1", "share_of_atoms": 0.625, "formation_energy_eV_per_atom": -0.958, "structure_is_from": "the Materials Project"}, {"formula": "BaBi2", "space_group": "P2_1/m", "share_of_atoms": 0.375, "formation_energy_eV_per_atom": -0.817, "structure_is_by_analogy": true}], "energy_above_that_mixture_meV_per_atom": -3}, "structure": {"cell": {"a": 4.627, "c": 24.734}, "sites": [["Ba", "4e", 0, 0, 0.1135], ["Mg", "4d", 0, 0.5, 0.25], ["Bi", "4c", 0, 0.5, 0], ["Sb", "4e", 0, 0, 0.3198]], "relaxed_in": "r²SCAN+rVV10", "before_relaxation": {"source": "a calculated one from the Open Quantum Materials Database", "space_group": "I4/mmm", "cell": {"a": 4.672, "c": 24.959}, "sites": [["Ba", "4e", 0, 0, 0.114], ["Mg", "4d", 0, 0.5, 0.25], ["Bi", "4c", 0, 0.5, 0], ["Sb", "4e", 0, 0, 0.3203]]}}, "notes_on_the_results": {"notes": ["Its filled and empty bands overlap or come close between the points of the k-mesh that was tried first. So its energy is from a series of denser meshes, the last two of which agree within 1 meV per atom.", "The values with spin–orbit coupling rest on a further run, with no atom moved. All the others leave it out. Its states at the Fermi level have no value with spin–orbit coupling, since the further runs, on their own k-points, don't agree well enough with the ground state.", "The formation energy is relative to bcc Ba, hcp Mg, rhombohedral Bi and rhombohedral Sb.", "The relaxed crystal is itself among the listed phases, one from OQMD.", "No moments survive from a start with parallel spins.", "It has no gap, as the valence and conduction bands overlap, by at least 0.15 eV.", "With spin–orbit coupling it has no gap, as the valence and conduction bands overlap by at least 0.09 eV. Without it there is none, as they overlap by at least 0.15 eV. The two overlaps come from different k-points, so a change in them needn't all be the coupling's.", "Its bands, in r²SCAN+rVV10, touch or overlap only slightly, and that functional can close a real gap.", "No value is given for the states at the Fermi level or the Sommerfeld coefficient, since the states vary too steeply with energy there for an average to describe them."], "on_the_method": {"known_error": "On compounds with a large volume per atom in our tests, it missed measured formation enthalpies by 0.06 eV per atom and volumes by 1.7% on average. Its competing phases and elements may have used any of our builds. Put on one zero, their energies agreed within 0.13 meV per atom in nine of ten, but about one magnetic run in fifty ended in another state."}}, "run_times": {"relaxation_and_ground_state": ["The learned potential PET-MAD, first guess at the structure, which DFT may not use (8 atoms): 10 s on 4 vCPUs (AMD EPYC).", "r²SCAN+rVV10 single point, 4 runs (8 atoms): from 12 s (49 k-points, spin-polarised) to 49 s (2,048 k-points) on 4 vCPUs, summing to 2.2 min.", "r²SCAN+rVV10 relaxation, 2 runs (8 atoms): 12 s (128 k-points, 6 steps) and 65 s (2,048 k-points, 2 steps) on 16 vCPUs.", "r²SCAN+rVV10 single point, 3 runs (8 atoms): from 6 s (49 k-points, light settings) to 10 s (128 k-points) on 4 vCPUs (AMD EPYC), summing to 25 s.", "r²SCAN+rVV10 single point with band energies, 3 runs (8 atoms, 100 k-points): from 15 s (bands at 29 k-points) to 18 s (bands at 60 k-points) on 4 vCPUs (AMD EPYC), summing to 48 s.", "r²SCAN+rVV10 single point with band energies, 2 runs (8 atoms, 100 k-points): 8 s (bands at 65 k-points) and 16 s (bands at 295 k-points) on 16 vCPUs (AMD EPYC).", "r²SCAN+rVV10 single point with band energies, 4 runs (8 atoms, 243 k-points): from 17 s (bands at 50 k-points) to 77 s (bands at 293 k-points) on 4 vCPUs (Intel Xeon), summing to 2.2 min.", "r²SCAN+rVV10 single point with density of states (8 atoms, 147 k-points, 1,176-point k-mesh for the density of states): 37 s on 4 vCPUs (Intel Xeon).", "r²SCAN+rVV10+SOC single point with density of states (8 atoms, 147 k-points, 1,176-point k-mesh for the density of states): 7.0 min on 4 vCPUs (Intel Xeon).", "r²SCAN+rVV10+SOC single point with band energies, 2 runs (8 atoms, 147 k-points): 30 s (bands at 12 k-points) and 3.0 min (with a search for the band edges over many further k-points) on 4 vCPUs (Intel Xeon).", "Together these used 95 vCPU-minutes."]}}